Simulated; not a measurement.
{"formula": "GeSiS3", "space_group": "P2_1/c", "property": "point defect", "of": {"defect": "Si on Ge's site"}, "method": {"name": "DD-RSH-CAM supercell at one k-point, with the atoms held where r²SCAN+rVV10 left them after a search in PBEsol, and corrected for its size", "program": "VASP 6.6.1, with our DFT code for the band gap and the permittivities, and pydefect 0.10.1 for the correction", "known_error": "This sort of defect wasn't checked systematically, but donors' levels deeper than 0.1 eV were 0.4 eV from measured ones on average, and anion vacancies' 0.2 eV."}, "notes": ["Charges from +2 to −2 were calculated, in a supercell of 60 atoms whose images lie 10.5 Å apart. There, at one mean-value k-point, away from Γ, VASP relaxed 18 defect structures with PBEsol, and then, with r²SCAN+rVV10, the best at each charge that the defect held. A relaxation stops, often at its first step in the second functional, once it is predicted to gain under 4 meV more in the first or 8 meV in the second, and that gain is counted. One that runs out of steps may have up to 50 meV left. The size correction (after Kumagai and Oba) uses a static permittivity of 5.9 to 14.5 by axis.", "An electron that might trap itself beside it wasn't sought. Only the nearest neighbours are listed, so longer bonds may be left out.", "The remaining notes are on the crystal's structure and ground state.", "The gap in r²SCAN+rVV10 is typically 20 to 30% too narrow, by our tests."], "caution": "Some of these results are doubtful; see the notes after them.", "values": {"host_band_gap_eV": 3.27, "stable_charges": null, "transition_levels": [{"charges": "+2/+1", "above_valence_band_eV": null, "below_conduction_band_eV": null}, {"charges": "+1/0", "above_valence_band_eV": null, "below_conduction_band_eV": null}, {"charges": "0/-2", "above_valence_band_eV": null, "below_conduction_band_eV": null}]}, "structure": {"cell": {"a": 7.05, "b": 10.491, "c": 6.562, "beta": 107.14}, "sites": [["Ge", "4e", 0.1244, 0.0429, 0.2774], ["Si", "4e", 0.3083, 0.7245, 0.4861], ["S", "4e", 0.0492, 0.664, 0.9], ["S", "4e", 0.2169, 0.5296, 0.4398], ["S", "4e", 0.5084, 0.7355, 0.8039]], "relaxed_in": "r²SCAN+rVV10", "starting_structure": "a calculated one from the Alexandria database"}, "ground_state": {"method": "r²SCAN+rVV10", "program": "our DFT code", "energy_above_hull_meV_per_atom": 26, "magnetic_order": "none"}, "notes_on_the_results": {"notes": ["VASP then ran DD-RSH-CAM on five of the defect's structures and on the perfect cell, with the atoms held. Those are the states that were stable in r²SCAN or might become so, and the hybrid hasn't tested any other charge. The valence-band top is the perfect cell's highest level, moved by r²SCAN's step from its k-point to the true top, and the gap of 3.3 eV is DD-RSH-CAM's by our DFT code. DD-RSH-CAM's share of exact exchange falls from 100% at short range to 17% at long range, which is the inverse of the crystal's electronic permittivity, and is half way between at 0.4 Å.", "As the Fermi level rises through the gap, the defect's charge seems to go from +2 to +1, then 0, then −2. (+2/+1) isn't settled, and came out 0.62 eV above the valence-band top and 2.65 eV below the conduction-band bottom. (+1/0) isn't settled, and came out 0.91 eV above the valence-band top and 2.36 eV below the conduction-band bottom. (0/−2) isn't settled: at a charge of −1, its hole might trap itself in so polar a crystal, and no distortion that would trap it was calculated. Whatever that state's energy, the charges 0 and −2 cross 2.97 eV above the valence-band top and 0.31 eV below the conduction-band bottom. The charge of 0 may not be stable at all, since the state at a charge of −1 may lie lower.", "Counting from the valence-band top, the study from r²SCAN+rVV10's energies, in HSE06's gap of 2.9 eV, has (+2/+1) unsettled at 0.09 eV; (+1/0) at 0.85 eV; (0/−2) unsettled at 2.54 eV. That puts (+1/0) 2.04 eV below HSE06's conduction-band bottom. That study's energy at a charge of +1 isn't plain r²SCAN's, whose self-interaction tends to spread a carrier. The trapped hole's energy is taken from its orbital, as calculated in the same structure without that carrier.", "At a charge of 0, it has 3 S at 2.30 to 2.50 Å, where Ge had 3 S at 2.41 to 2.60 Å. At a charge of +1, with one unpaired electron and 49% of the atoms' spin on one Si, it has 3 S at 2.17 to 2.27 Å, where Ge had 3 S at 2.41 to 2.60 Å, and lies 0.6 Å off the site. At a charge of −2, it has 2 S at 2.33 to 2.40 Å, where Ge had 3 S at 2.41 to 2.60 Å (of which 1 S is now 3.61 Å away), and lies 1.2 Å off the site, and one Ge atom has moved 1.2 Å towards the defect's site. At a charge of +2, it has 4 S at 2.12 to 2.28 Å, where Ge had 3 S at 2.41 to 2.60 Å, and lies 1.1 Å off the site, and 3 S atoms have moved 0.6 to 0.8 Å towards the defect's site.", "With self-interaction taken out, the study in r²SCAN traps a hole 0.85 eV from the valence-band top, at a charge of +1. Methods can differ by half an eV or more on such a carrier, even on one structure."]}, "run_times": {"this_property": ["Our DFT code, r²SCAN DFPT permittivity and Born charges with their ground state (20 atoms, 32 k-points, further k-points of its own for the field's response): 4 s on one H100 GPU.", "Our DFT code, RPA@r²SCAN dielectric matrix at one q-point with its ground state (20 atoms, 2 k-points, 1,935 empty bands, 150 eV screening cutoff): 96 s on 16 vCPUs (AMD EPYC).", "Our DFT code, DD-RSH-CAM single point (20 atoms, 24 k-points): 86 s on 16 vCPUs (AMD EPYC).", "Our DFT code, DD-RSH-CAM's screened stand-in single point with band energies (20 atoms, 24 k-points, bands at 2 k-points): 3.8 min on 16 vCPUs (AMD EPYC).", "Our DFT code, r²SCAN single point, 2 runs (20 atoms): 10 s (24 k-points) and 17 s (90 k-points) on 4 vCPUs (Intel Xeon 6975P-C).", "Our DFT code, r²SCAN single point with band energies, 3 runs (20 atoms, 24 k-points): from 11 s (bands at 17 k-points) to 36 s (bands at 78 k-points) on 4 vCPUs, summing to 65 s.", "Our DFT code, r²SCAN single point with band energies (20 atoms, 48 k-points, bands at 4 k-points): 3 s on one H100 GPU.", "Our DFT code, HSE06 single point with band energies (20 atoms, 24 k-points, bands at 2 k-points): 3.9 min on 16 vCPUs (AMD EPYC).", "Our DFT code, r²SCAN DFPT Γ-point phonons, permittivity and Born charges with their ground state (20 atoms, 32 k-points, further k-points of its own for the field's response): 2.5 min on 4 vCPUs (AMD EPYC 9R45).", "pydefect, finite-size charge corrections, 27 runs: 2 to 10 s each on 4 vCPUs (AMD EPYC), summing to 97 s.", "Its runs, timed or not, include those on the perfect crystal, and the semilocal search for the defect's structures."]}}